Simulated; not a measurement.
{"formula": "BaLaF6", "space_group": "P-1", "property": "relaxed structure and formation energy", "method": {"name": "r²SCAN", "program": "dft", "known_error": "On oxides and halides in our tests, it missed measured formation enthalpies by 0.07 eV per atom and volumes by 1% on average. Its competing phases and elements may have used any of our builds. Put on one zero, their energies agreed within 0.13 meV per atom in nine of ten, but about one magnetic run in fifty ended in another state."}, "notes": ["DFT took every step of the relaxation. No distortion of lower symmetry was looked for, except any that an order of spins or orbitals brings, so the crystal may be unstable against one.", "The hull is built from a list of measured and predicted phases of these elements, in the same method. Most of those were relaxed by a learned potential and then loosely by DFT, which in a few left the potential's cell as it was.", "A label such as Ba1 counts that element's sites, in the structure's order.", "The formation energy is relative to bcc Ba, double hcp La and F₂ molecules.", "Where the moments lie on non-metals, the gap in r²SCAN can be far narrower than a hybrid functional's.", "r²SCAN can choose the wrong magnetic order, or give one to a crystal that really has none."], "caution": "Some of these results are doubtful; see the notes after them.", "values": {"formation_energy_eV_per_atom": -3.775, "energy_above_hull_meV_per_atom": 65, "cohesive_energy_eV_per_atom": 5.18, "band_gap_eV": 1.41, "gap_is_direct": false, "least_direct_gap_eV": 1.42, "density_g_per_cm3": 5.08, "volume_Å3_per_atom": 15.95, "magnetic_order": "ferromagnetic", "kind_of_order_is_decided_in_this_method": false, "net_moment_μB_per_formula_unit": 1.0, "dimensions_of_bonding": 3, "is_polar": false, "nearest_neighbours_Å": {"F–F": 1.95, "La–F": 2.3, "Ba–F": 2.55}, "neighbours": {"Ba1": "11 F at 2.57 to 3.18 Å [1 more F at 3.68 Å]", "Ba2": "9 F at 2.55 to 2.94 Å [1 more F at 3.53 Å]", "La1": "10 F at 2.30 to 2.81 Å", "La2": "9 F at 2.37 to 2.87 Å [1 more F at 3.39 Å]", "F1": "2 F at 2.10 Å (180° apart) and 2 La at 2.55 Å", "F2": "2 La at 2.35 Å (180° apart)", "F3 and F13": "1 La at 2.37 to 2.49 Å and 3 Ba at 2.61 to 3.02 Å", "F4": "1 F at 1.95 Å, 1 La at 2.60 Å and 2 Ba at 2.77 and 3.18 Å", "F5 and F8": "1 F at 1.95 to 2.10 Å, 2 La at 2.47 to 2.71 Å and 1 Ba at 2.74 to 2.85 Å", "F6 and F12": "1 La at 2.30 to 2.37 Å and 2 Ba at 2.55 to 2.67 Å", "F7": "2 La at 2.38 and 2.47 Å (140° apart) and 1 Ba at 3.09 Å", "F9": "1 F at 1.99 Å, 3 Ba (1 at 2.69, 1 at 2.90 and 1 at 2.94 Å) and 1 La at 2.87 Å", "F10": "2 La at 2.38 and 2.46 Å and 1 Ba at 2.70 Å", "F11": "3 La (1 at 2.40, 1 at 2.79 and 1 at 2.81 Å) and 1 Ba at 2.76 Å"}, "lowest_mixture_of_other_formulas": [{"formula": "Ba4La3F17", "space_group": "P1", "share_of_atoms": 0.75, "formation_energy_eV_per_atom": -4.361, "structure_is_by_analogy": true}, {"formula": "F2", "space_group": "C2/c", "share_of_atoms": 0.125, "formation_energy_eV_per_atom": -0.048, "structure_is_from": "the Materials Project"}, {"formula": "LaF3", "space_group": "P-3c1", "share_of_atoms": 0.125, "formation_energy_eV_per_atom": -4.508, "structure_is_from": "the Materials Project"}], "energy_above_that_mixture_meV_per_atom": 65}, "structure": {"cell": {"a": 7.652, "b": 8.663, "c": 8.643, "alpha": 104.46, "beta": 111.3, "gamma": 92.99}, "sites": [["Ba", "2i", 0.1729, 0.4302, 0.236], ["Ba", "2i", 0.3012, 0.3194, 0.7606], ["La", "2i", 0.2194, 0.9057, 0.249], ["La", "2i", 0.3436, 0.7997, 0.7664], ["F", "1a", 0, 0, 0], ["F", "1f", 0.5, 0, 0.5], ["F", "2i", 0.0382, 0.3322, 0.8906], ["F", "2i", 0.1187, 0.1576, 0.4102], ["F", "2i", -0.0993, -0.0141, 0.2874], ["F", "2i", 0.1305, 0.5569, 0.68], ["F", "2i", 0.1969, 0.7736, 0.4648], ["F", "2i", 0.1388, 0.8071, 0.9321], ["F", "2i", 0.4194, 0.5116, 0.5687], ["F", "2i", 0.3526, 0.1705, 0.2479], ["F", "2i", 0.4878, 0.0788, 0.873], ["F", "2i", 0.3544, 0.6748, 0.2109], ["F", "2i", 0.4803, 0.3792, 0.0947]], "relaxed_in": "r²SCAN", "before_relaxation": {"source": "a guess, made by putting other elements into another crystal's structure, and relaxing or resizing it with learned potentials", "space_group": "P-1", "cell": {"a": 7.706, "b": 8.792, "c": 8.867, "alpha": 101.69, "beta": 114.01, "gamma": 94.47}, "sites": [["Ba", "2i", 0.2189, 0.4446, 0.2382], ["Ba", "2i", 0.243, 0.2824, 0.7351], ["La", "2i", 0.2561, 0.9143, 0.217], ["La", "2i", 0.3187, 0.7541, 0.7216], ["F", "1a", 0, 0, 0], ["F", "1f", 0.5, 0, 0.5], ["F", "2i", 0.011, 0.3143, 0.9108], ["F", "2i", 0.0396, 0.212, 0.3745], ["F", "2i", 0.0763, 0.0063, 0.3925], ["F", "2i", 0.0984, 0.5461, 0.7221], ["F", "2i", 0.1738, 0.7653, 0.4233], ["F", "2i", 0.2772, 0.8684, 0.9565], ["F", "2i", 0.3579, 0.5037, 0.5787], ["F", "2i", 0.3713, 0.1913, 0.2805], ["F", "2i", 0.399, 0.0253, 0.7579], ["F", "2i", 0.3991, 0.6878, 0.215], ["F", "2i", 0.449, 0.3465, 0.0699]]}}, "notes_on_the_results": {"notes": ["Another state ties with parallel spins, which are shown by convention.", "The lowest orders that were compared lie within 1 meV per magnetic atom of each other, so in this method the crystal would order only below about 10 K, if at all, unless other pairs of spins couple more strongly.", "The crystal's relaxation moved far from the starting structure.", "Through its 11 F, Ba1 shares faces with 1 Ba and 2 La, and edges with 5 Ba and 4 La. Through its 9 F, Ba2 shares faces with 1 Ba and 1 La, edges with 4 Ba and 4 La, and a corner with 1 La. Through its 10 F, La1 shares a face with 1 Ba, edges with 4 Ba and 2 La, and corners with 1 Ba and 4 La. Through its 9 F, La2 shares faces with 2 Ba, edges with 4 Ba and 3 La, and corners with 2 La.", "Started from a learned potential's guess instead, DFT ends with 30 of the 32 atoms over 0.15 Å from the places that are given, by up to 1.52 Å for F, in a cell that is strained by up to 10%, and with other spins. That is 373 meV higher for all 32 atoms together, or 12 meV per atom.", "The magnetic order is undecided, since the lowest states are too close to rank with confidence.", "The band gap is indirect, from the zone-boundary point k = (0, 0.5, 0) to the zone-boundary point k = (0.5, 0.5, −0.5). Both edges of the gap belong to the minority spin. The least direct gap within one spin lies at the zone-boundary point k = (0.5, 0, −0.5). Here k is in the reciprocal axes of the conventional cell."]}, "run_times": {"relaxation_and_ground_state": ["The learned potential PET-MAD, first guess at the structure, which DFT may not use (32 atoms): 14 s on 4 vCPUs (Intel Xeon).", "r²SCAN single point, 36 runs: from 7 s (32 atoms, 18 k-points, light settings) to 2.1 min (64 atoms, 64 k-points, spin-polarised) on 16 vCPUs (AMD EPYC), summing to 15 min.", "r²SCAN relaxation, 4 runs (32 atoms, spin-polarised): from 32 s (3×3×3 k-mesh, 5 steps) to 1.9 min (48 k-points, 13 steps) on 16 vCPUs (AMD EPYC), summing to 5.8 min.", "r²SCAN single point, 27 runs (spin-polarised, light settings): from 24 s (32 atoms, 18 k-points) to 48 s (64 atoms, 9 k-points) on 16 vCPUs (AMD EPYC), summing to 16 min.", "r²SCAN single point with band energies, 2 runs (32 atoms, 128 k-points, spin-polarised): 60 s (bands at 60 k-points) and 90 s (bands at 106 k-points) on 16 vCPUs (AMD EPYC).", "Together these used 10 vCPU-hours."]}}